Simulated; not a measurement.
{"formula": "Ba3(BO3)(PO4)", "space_group": "P6_3mc", "property": "band gap under pressure", "method": {"name": "r²SCAN, from cells of slightly less and more volume with the shape and atoms relaxed, at 0 K", "program": "dft", "known_error": "In our tests of r²SCAN on nine mostly stiff crystals without moments, the gap's dE/d ln V was on average 1.0 eV from the measured one and its dE/dP 7 meV per GPa, though a soft crystal's error per GPa can be many times that."}, "notes": ["The remaining notes are on the crystal's structure and ground state.", "The gap in r²SCAN is typically 20 to 30% too narrow, by our tests."], "values": {"gap_slope_with_pressure_meV_per_GPa": 25.0, "gap_slope_with_log_volume_eV": -1.73, "least_direct_gap_slope_with_log_volume_eV": -1.73, "hydrostatic_bulk_modulus_GPa": 69.4}, "structure": {"cell": {"a": 5.521, "c": 14.723}, "sites": [["Ba", "2a", 0, 0, 0], ["Ba", "2b", "1/3", "2/3", 0.1213], ["Ba", "2b", "1/3", "2/3", 0.8374], ["B", "2b", "1/3", "2/3", 0.4787], ["P", "2a", 0, 0, 0.2231], ["O", "2a", 0, 0, 0.3276], ["O", "6c", 0.1511, 0.8489, 0.6866], ["O", "6c", 0.4786, 0.5214, 0.478]], "relaxed_in": "r²SCAN", "starting_structure": "a calculated one from the Materials Project"}, "ground_state": {"method": "r²SCAN", "program": "dft", "energy_above_hull_meV_per_atom": 29, "band_gap_eV": 3.87, "magnetic_order": "none"}, "notes_on_the_results": {"notes": ["With 2% less and more volume (steps of 0.02 in ln V), and the shape and atoms relaxed, the pressure changes by +1.46 and −1.32 GPa, which is a bulk modulus of 69.4 GPa. Each 1% of volume changes a by 0.33% and c by 0.35%.", "The r²SCAN gap changes by +33 meV when squeezed and by −36 meV when stretched, so dE/d ln V is −1.73 eV and dE/dP is 25.0 meV per GPa.", "The gap stays direct, so the least direct gap has nearly the same slope."]}, "run_times": {"this_property": ["r²SCAN relaxation in a fixed cell, 5 runs (24 atoms, 147 k-points): from 18 s (3 steps) to 32 s (5 steps) on 16 vCPUs (AMD EPYC), summing to 2.0 min.", "r²SCAN single point with band energies, 3 runs (24 atoms, bands at 18 k-points): from 29 s (32 k-points) to 33 s (50 k-points) on 4 vCPUs (AMD EPYC), summing to 92 s.", "Together these used 38 vCPU-minutes."]}}